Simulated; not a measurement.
{"formula": "Ti8FeCu3", "space_group": "P4/mmm", "property": "relaxed structure and formation energy", "method": {"name": "r²SCAN", "program": "dft", "known_error": "On alloys and other crystals with few anions or none in our tests, it missed measured formation enthalpies by 0.05 eV per atom and volumes by 1.5% on average. Its competing phases and elements may have used any of our builds. Put on one zero, their energies agreed within 0.13 meV per atom in nine of ten, but about one magnetic run in fifty ended in another state."}, "notes": ["A learned potential took the relaxation's first steps, and DFT finished it. No distortion of lower symmetry was looked for, except any that an order of spins or orbitals brings, so the crystal may be unstable against one.", "The hull is built from a list of measured and predicted phases of these elements, in the same method. Most of those were relaxed by a learned potential and then loosely by DFT, which in a few left the potential's cell as it was.", "In our tests the cohesive energies of 22 transition metals missed by 0.4 eV per atom on average, and a compound carries its elements' errors in proportion.", "The states at the Fermi level are averaged over about 0.1 eV.", "A label such as Ti1 counts that element's sites, in the structure's order.", "The formation energy is relative to ω-Ti (lower in r²SCAN than its usual form), ferromagnetic bcc Fe and fcc Cu.", "Our list of phases has no other structure of this formula, so none was compared.", "r²SCAN puts the magnetic metals Cr, Fe and Co too low in energy beside many of their compounds, so one that has been made can seem unstable, most of all where that element is among its competing phases. In our tests, the formation energies of CoSb, Co₂P, Zr₂Co, HfCo₂, FeGe, FeSi and Cr₃Si lay about 0.1 to 0.2 eV per atom above measured ones, but those of Pt's alloys with Cr or Fe (CrPt₃, FePt, FePt₃ and Fe₃Pt) lay about as far below."], "structure": {"cell": {"a": 2.937, "c": 20.765}, "sites": [["Ti", "2g", 0, 0, 0.1618], ["Ti", "2g", 0, 0, 0.3271], ["Ti", "2h", 0.5, 0.5, 0.0709], ["Ti", "2h", 0.5, 0.5, 0.4177], ["Fe", "1a", 0, 0, 0], ["Cu", "1b", 0, 0, 0.5], ["Cu", "2h", 0.5, 0.5, 0.2446]], "relaxed_in": "r²SCAN", "before_relaxation": {"source": "a calculated one, made by putting other elements into a structure from the Materials Project or the Crystallography Open Database and relaxing it with the learned potential PET-OMat", "space_group": "P4/mmm", "cell": {"a": 2.946, "c": 20.88}, "sites": [["Ti", "2g", 0, 0, 0.1609], ["Ti", "2g", 0, 0, 0.3272], ["Ti", "2h", 0.5, 0.5, 0.0709], ["Ti", "2h", 0.5, 0.5, 0.4171], ["Fe", "1a", 0, 0, 0], ["Cu", "1b", 0, 0, 0.5], ["Cu", "2h", 0.5, 0.5, 0.244]]}}, "values": {"formation_energy_eV_per_atom": -0.107, "energy_above_hull_meV_per_atom": 18, "cohesive_energy_eV_per_atom": 4.59, "band_gap_eV": 0.0, "states_at_fermi_level_per_eV_per_atom": 0.56, "unenhanced_sommerfeld_coefficient_mJ_per_K2_per_mol_of_atoms": 1.32, "density_g_per_cm3": 5.83, "volume_Å3_per_atom": 14.93, "magnetic_order": "none", "dimensions_of_bonding": 3, "is_polar": false, "nearest_neighbours_Å": {"Ti–Fe": 2.55, "Ti–Cu": 2.69}, "neighbours": {"Ti1": "4 Cu at 2.70 Å, 9 Ti (4 at 2.81, 4 at 2.94 and 1 at 3.43 Å) and 1 Fe at 3.36 Å", "Ti2 and Ti4": "4 Cu at 2.69 Å and 9 Ti (8 at 2.80 to 2.94 and 1 at 3.42 to 3.43 Å)", "Ti3": "4 Fe at 2.55 Å and 9 Ti (4 at 2.81 and 5 at 2.94 Å)", "Fe": "8 Ti at 2.55 Å and 4 Fe at 2.94 Å", "Cu1 and Cu2": "8 Ti at 2.69 to 2.70 Å and 4 Cu at 2.94 Å [cuboctahedron]"}, "lowest_mixture_of_other_formulas": [{"formula": "Ti2Cu", "space_group": "I4/mmm", "share_of_atoms": 0.75, "formation_energy_eV_per_atom": -0.117, "structure_is_from": "the Materials Project"}, {"formula": "TiFe", "space_group": "Pm-3m", "share_of_atoms": 0.167, "formation_energy_eV_per_atom": -0.228, "structure_is_from": "the Materials Project"}, {"formula": "Ti", "share_of_atoms": 0.083}], "energy_above_that_mixture_meV_per_atom": 18}, "notes_on_the_results": {"notes": ["The relaxed crystal is itself among the listed phases, one built by analogy with a form of Ti₈NiCu₃.", "No lower state came from starting with parallel or opposed spins."]}, "run_times": {"relaxation_and_ground_state": ["The learned potential PET-OMat, first guess at the structure, which DFT may not use (12 atoms): 7 s on 4 vCPUs (Intel Xeon).", "r²SCAN single point, 9 runs (12 atoms): from 12 s (242 k-points, light settings) to 32 s (242 k-points, spin-polarised, light settings) on 4 vCPUs (AMD EPYC), summing to 3.2 min.", "r²SCAN single point, 7 runs (24 atoms, spin-polarised, light settings): from 18 s (121 k-points) to 44 s (162 k-points) on 16 vCPUs (AMD EPYC), summing to 3.4 min.", "r²SCAN relaxation, 5 runs: from 14 s (12 atoms, 242 k-points, 5 steps) to 99 s (24 atoms, 98 k-points, spin-polarised, 8 steps) on 16 vCPUs (AMD EPYC), summing to 4.4 min.", "r²SCAN single point, 4 runs (12 atoms, spin-polarised, light settings): from 74 s (256 k-points) to 97 s (324 k-points) on 4 vCPUs (AMD EPYC), summing to 5.5 min.", "r²SCAN single point with band energies (12 atoms, 242 k-points, bands at 147 k-points): 14 s on 16 vCPUs (AMD EPYC).", "Together these used 2.7 vCPU-hours."]}}